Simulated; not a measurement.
{"formula": "Pt5Ag", "space_group": "P4/mmm", "property": "plasma frequency and Fermi velocity", "method": {"name": "r²SCAN", "program": "The DFT code and BoltzTraP2 26.3.1", "known_error": "In our tests on 28 metals, its plasma frequencies missed the measured ones by 13% in the median and were mostly too high, most of all in the magnets Fe and FeSn, at 1.7 and 2.6 times the measured."}, "notes": ["BoltzTraP2 interpolated the bands from 1368 irreducible k-points. The sums over the Fermi surface are at 300 K, without spin–orbit coupling. The plasma frequency is Drude's, unscreened. All electrons are taken to have one mean free path λ, which isn't calculated. Correlations that make electrons heavier are left out.", "These are the figures of the magnetic order that is given, and can change much with that order."], "caution": "The crystal's structure or ground state is in some doubt; see the notes after the results.", "structure": {"cell": {"a": 2.78, "c": 12.099}, "sites": [["Pt", "1a", 0, 0, 0], ["Pt", "2g", 0, 0, 0.3255], ["Pt", "2h", 0.5, 0.5, 0.1626], ["Ag", "1d", 0.5, 0.5, 0.5]], "relaxed_in": "r²SCAN", "starting_structure": "a calculated one from the Alexandria database"}, "values": {"plasma_frequency_eV": 6.0, "rms_fermi_velocity_1e5_m_per_s": 3.97, "resistivity_times_mean_free_path_1e-16_ohm_m2": 6.75, "lowest_plasma_frequency_eV": 4.43, "highest_plasma_frequency_eV": 6.65, "resistivity_times_mean_free_path_along_best_axis_1e-16_ohm_m2": 5.47, "resistivity_times_mean_free_path_along_worst_axis_1e-16_ohm_m2": 12.7, "spin_polarisation_of_current_percent": 1}, "ground_state": {"method": "r²SCAN", "program": "dft", "energy_above_hull_meV_per_atom": 32, "magnetic_order": "ferromagnetic", "kind_of_order_is_decided_in_this_method": false}, "notes_on_the_results": {"notes": ["The plasma frequency is 6.65 eV in the ab plane and 4.43 along c, with a root mean square of 6.00.", "The resistivity times λ is 5.47 × 10⁻¹⁶ Ω m² in the ab plane and 12.7 along c, with a harmonic mean of 6.75.", "The mean plasma frequency is 4.26 eV for the majority spin and 4.22 eV for the minority spin, which add in squares. In these sums the two spins have 0.61 and 0.75 states per eV and atom, with root-mean-square velocities of 4.21 and 3.76 × 10⁵ m/s. With one relaxation time, the current's spin polarisation is 1%, in favour of the majority spin.", "The remaining notes are on the crystal's structure and ground state.", "The magnetic order is undecided, since the lowest states are too close to rank with confidence. DFT often gives a metal weak moments that the real one lacks, so this one's may not be real.", "The moments vanish in a run with spin–orbit coupling, so the magnetic order that is given may exist only without it."]}, "run_times": {"this_property": ["r²SCAN single point with band energies (6 atoms, 900 k-points, bands at 98 k-points, spin-polarised): 35 s on 4 vCPUs (AMD EPYC).", "r²SCAN single point with band energies, 8 runs (6 atoms, 900 k-points, spin-polarised): from 15 s (bands at 220 k-points) to 19 s (bands at 320 k-points) on 16 vCPUs (AMD EPYC), summing to 2.3 min.", "BoltzTraP2, band interpolation and Boltzmann transport, 4 runs (6 atoms, 28 bands): from 29 s (220 irreducible k-points) to 46 s (1,368 irreducible k-points) on 4 vCPUs, summing to 2.4 min.", "Together these used 49 vCPU-minutes."]}}